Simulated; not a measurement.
{"series": "Al(CH3)Br* → Al(CH3)* + Br*, on the clean faces of conductors", "what_changes": "the face", "about": "These values are gathered from the members' own records, and the series may have further members that aren't given here. A pair of members is compared in the methods that have both. The methods disagree on it if two put it in opposite orders, each by more than any stated margin, and it's otherwise too close to tell if one is within that margin. Signs are counted likewise. A percentage is null where the mean size is within the margin. Agreement between methods doesn't show that they're right.", "quantities": [{"quantity": "the reaction's energy, in eV", "methods_and_checks": ["Plane-wave PAW DFT. rev-vdW-DF2 made the structures and vibrations, from starts that learned potentials proposed, and r²SCAN+rVV10, optB88-vdW and RPBE are single points on those structures. optB88-vdW is close kin to rev-vdW-DF2, so their agreement shows little, and RPBE has no dispersion, so it binds large fragments too weakly. A star marks what is adsorbed. Each fragment is alone in its cell on a clean face, where a film that grows is crowded and rough. Energies are electronic, with no zero-point energy unless they say so. Against 9 binding energies of H, O and small molecules on Ru, Rh and Ir, derived from measurements, the mean absolute error was 0.33 eV (29% of the mean size) in rev-vdW-DF2, 0.49 (43%) in r²SCAN+rVV10, 0.33 (29%) in optB88-vdW and 0.29 (25%) in RPBE. In rev-vdW-DF2, all of them were too strong. RPBE's error is mostly that of NH₃ and two alkanes, which it binds too weakly or not at all. In rev-vdW-DF2, 7 differences between them of over 0.2 eV (0.61 on average) were 25% off, and 100% had the right sign. So rev-vdW-DF2 missed our pass mark (0.2 eV and 25%, with differences under 50% off and 85% right in sign). Trends between faces are barely tested. No measured case had a halogen, a precursor or a large ligand, or was on Mo or a compound. In all 26 whole reactions that were checked against tabulated enthalpies (of metal halides, carbonyls and RuO₄), all four methods put the way from the gaseous precursor to the film too far uphill, by a mean 1.6 to 1.9 eV a molecule (47% to 57% of the mean size). Their spread doesn't show this error, and how it's shared among the steps is unknown."], "members": [{"member": "Al₃Sc(111)", "rev-vdW-DF2": -0.05, "r²SCAN+rVV10": -0.1, "optB88-vdW": -0.03, "RPBE": -0.01}, {"member": "Al₃Ta(110)", "rev-vdW-DF2": 0.41, "r²SCAN+rVV10": 0.47, "optB88-vdW": 0.41, "RPBE": 0.32}, {"member": "Al₃Ti(110)", "rev-vdW-DF2": 0.19, "r²SCAN+rVV10": 0.19, "optB88-vdW": 0.2, "RPBE": 0.12}, {"member": "D0₂₃-ZrAl₃(110)", "rev-vdW-DF2": -0.09, "r²SCAN+rVV10": -0.16, "optB88-vdW": -0.06, "RPBE": -0.15}, {"member": "Mo(110)", "note": "Al(CH3)Br* is 0.84 eV higher in rev-vdW-DF2 in the lowest pose found with no bond past the usual limit.", "rev-vdW-DF2": -0.31, "r²SCAN+rVV10": -0.33, "optB88-vdW": -0.31, "RPBE": -0.36}, {"member": "Mo(111)", "rev-vdW-DF2": -0.35, "r²SCAN+rVV10": -0.43, "optB88-vdW": -0.34, "RPBE": -0.29}, {"member": "Mo(321)", "rev-vdW-DF2": -0.85, "r²SCAN+rVV10": -0.89, "optB88-vdW": -0.89, "RPBE": -0.97}, {"member": "W(110)", "rev-vdW-DF2": -0.34, "r²SCAN+rVV10": -0.38, "optB88-vdW": -0.34, "RPBE": -0.4}, {"member": "γ-TiAl(110)", "rev-vdW-DF2": 0.06, "r²SCAN+rVV10": 0.08, "optB88-vdW": 0.07, "RPBE": 0.05}], "agreement": {"margin": 0.05, "all methods but RPBE": {"on_each_member's_sign": {"agree": 8, "disagree": 0, "too_close_to_tell": 1}, "on_each_pair's_order": {"agree": 32, "disagree": 0, "too_close_to_tell": 4}}, "all methods": {"on_each_member's_sign": {"agree": 7, "disagree": 0, "too_close_to_tell": 2}, "on_each_pair's_order": {"agree": 32, "disagree": 1, "too_close_to_tell": 3}}, "r²SCAN+rVV10 against rev-vdW-DF2": {"on_each_member's_sign": {"agree": 8, "disagree": 0, "too_close_to_tell": 1}, "on_each_pair's_order": {"agree": 32, "disagree": 0, "too_close_to_tell": 4}, "mean_difference": -0.0244, "mean_absolute_difference_as_percent_of_the_mean_size": 14.3, "mean_absolute_difference_in_changes_between_members_as_percent_of_their_mean_size": 12.3}, "optB88-vdW against rev-vdW-DF2": {"on_each_member's_sign": {"agree": 8, "disagree": 0, "too_close_to_tell": 1}, "on_each_pair's_order": {"agree": 32, "disagree": 0, "too_close_to_tell": 4}, "mean_difference": 0.00444, "mean_absolute_difference_as_percent_of_the_mean_size": 4.5, "mean_absolute_difference_in_changes_between_members_as_percent_of_their_mean_size": 4.8}, "RPBE against rev-vdW-DF2": {"on_each_member's_sign": {"agree": 7, "disagree": 0, "too_close_to_tell": 2}, "on_each_pair's_order": {"agree": 32, "disagree": 0, "too_close_to_tell": 4}, "mean_difference": -0.04, "mean_absolute_difference_as_percent_of_the_mean_size": 21.1, "mean_absolute_difference_in_changes_between_members_as_percent_of_their_mean_size": 16.1}}}, {"quantity": "the barrier, as the rise from the reactants to the highest of them, the top and the products, in eV", "methods_and_checks": ["Plane-wave PAW DFT. rev-vdW-DF2 made the structures and vibrations, from starts that learned potentials proposed, and r²SCAN+rVV10, optB88-vdW and RPBE are single points on those structures. optB88-vdW is close kin to rev-vdW-DF2, so their agreement shows little, and RPBE has no dispersion, so it binds large fragments too weakly. A star marks what is adsorbed. Each fragment is alone in its cell on a clean face, where a film that grows is crowded and rough. Energies are electronic, with no zero-point energy unless they say so. Against 15 barriers of small molecules on Ru, Rh, Ir and NiAl, derived from measurements (three are those of functionals that match molecular beams, one of them RPBE), the mean absolute error was 0.41 eV (46% of the mean size) in rev-vdW-DF2, 0.50 (55%) in r²SCAN+rVV10, 0.35 (39%) in optB88-vdW and 0.16 (18%) in RPBE. On average rev-vdW-DF2 put the 7 from the gas 0.56 eV (77%) too low, the 5 splittings on the surface 0.29 eV (31%) too low and the 3 recombinations 0.28 eV (22%) too high. In rev-vdW-DF2, 29 differences between them of over 0.2 eV (0.87 on average) were 58% off, and 86% had the right sign. So rev-vdW-DF2 missed our pass mark (0.2 eV and 25%, with differences under 50% off and 85% right in sign). RPBE met it. Trends between faces are barely tested. No measured case had a halogen, a precursor or a large ligand, or was on Mo or a silicide. In all 26 whole reactions that were checked against tabulated enthalpies (of metal halides, carbonyls and RuO₄), all four methods put the way from the gaseous precursor to the film too far uphill, by a mean 1.6 to 1.9 eV a molecule (47% to 57% of the mean size). Their spread doesn't show this error, and how it's shared among the steps is unknown."]}]}